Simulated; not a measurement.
{"formula": "Bi2O2(SO4)", "space_group": "C2/c", "property": "band gap", "method": {"name": "HSE06, without phonons or spin–orbit coupling, but for the values that name the coupling", "program": "dft", "known_error": "In our tests on 56 compounds of Tl, Pb or Bi, HSE06 without spin–orbit coupling missed the measured gap by 0.5 eV on average, and was usually too wide."}, "notes": ["The change that spin–orbit coupling makes to the gap is from HSE06 made self-consistent with it.", "In our tests on 16 gaps under 4 eV, HSE06 with the coupling was 0.2 eV narrower than measured on average, and it can be 1 eV narrower in an ionic crystal.", "Coordinates of k are in the reciprocal axes of the conventional cell."], "structure": {"cell": {"a": 14.228, "b": 4.229, "c": 8.189, "beta": 106.65}, "sites": [["Bi", "8f", 0.1678, -0.0116, 0.0835], ["S", "4e", 0, 0.45, 0.25], ["O", "8f", 0.0084, 0.2461, 0.4006], ["O", "8f", 0.09, 0.3559, 0.7825], ["O", "8f", 0.2481, 0.4734, 0.6221]], "relaxed_in": "r²SCAN", "starting_structure": "a calculated one from the Open Quantum Materials Database"}, "values": {"band_gap_eV": 4.03, "gap_type": "indirect", "valence_top_at": "zone-boundary point k = (0.5, 0.5, 0)", "conduction_bottom_at": "Γ", "least_direct_gap_eV": 4.34, "least_direct_gap_at": "Γ", "band_gap_with_spin_orbit_eV": 3.4, "least_direct_gap_with_spin_orbit_eV": 3.9}, "ground_state": {"method": "r²SCAN", "program": "dft", "energy_above_hull_meV_per_atom": 0, "band_gap_eV": 3.34, "band_gap_with_spin_orbit_eV": 2.69, "magnetic_order": "none"}, "run_times": {"this_property": ["HSE06 single point with band energies, 2 runs (18 atoms): 22 s (16 k-points, bands at 1 k-point) and 37 s (25 k-points, bands at 5 k-points) on 16 vCPUs (AMD EPYC).", "HSE06+SOC single point with band energies (18 atoms, 16 k-points, bands at 1 k-point): 1.7 min on 16 vCPUs (AMD EPYC).", "Together these used 43 vCPU-minutes."]}}